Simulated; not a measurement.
{"material": "amorphous Y₀.₇Al₀.₃O₁.₂₉N₀.₁₄ on 4H-SiC", "family": "amorphous insulators on GaN and silicon carbide", "design": {"channel": "4H-SiC", "host": "Y", "guest": "Al", "share": 0.3, "nitrogen": 0.1}, "what": "one cell of amorphous Y₀.₇Al₀.₃O₁.₂₉N₀.₁₄", "formula": "Al13Y31N6O57", "method": "Quenched from the melt with the learned potential PET-MAD, which also gave the vibrations, and relaxed with its cell in r²SCAN (our DFT code). The gap with vibrations is from one snapshot, so its difference from the gap at rest is noisy. A gap is at Γ. It passes over one filled level for every 20 anions, and up to as many empty ones that are spread over fewer than ten atoms. The optical permittivity is from r²SCAN in VASP.", "check_against_measurements": {"summary": "Barriers for holes were compared with 18 photoemission values from three groups, mostly of simple oxides on GaN. A change of insulator within one group's values was 0.63 eV off, against 1.03 eV for predicting no change, but among the metal oxides alone it was hardly better than predicting no change. Barriers for electrons failed the same check (1.6 eV off, no better than no change), and oxynitrides, the interface's own dipole and the other properties are unchecked.", "properties": {"barrier for holes": {"bar": "missed, with an error in a change of 0.63 eV, where 0.5 was allowed and predicting no change gives 1.03", "least_change_taken_as_resolved": "0.65 eV"}}, "failed": {"barrier for electrons": "an error in a change of 1.63 eV, against a bar of 0.50 and 1.60 for predicting no change"}}, "known_limit": "Against 12 measured cases on GaN and SiC, ten of this method's conduction edges were within about 0.8 eV, as often high as low. MgO's was about 3 eV too low, and that of an oxide of Al and Ti 1.5 eV too high. So a change in the barrier for electrons between insulators was no better than predicting none.", "caveats": ["By our own rule, a cell is partly crystallised if its cations' strongest Bragg peak is over half a perfect crystal's. Glassy ones have 0.15 to 0.4 of it, and some lie between.", "The hybrid's gaps of these glasses can miss those of real films by about 2 eV either way. Silica's is 9.9 eV against a measured 8.9 (Afanas'ev and Stesmans, 2000), and MgO's barriers on GaN are 2.3 eV for holes and 0.1 for electrons, against a measured 1.2 and 2.8 (Supardan and colleagues, 2019)."], "quench_ps": 13.8, "partly_crystallised": false, "density_g_cm3": 4.303, "optical_permittivity_zz": 3.592, "gap_ev": {"r2scan": 3.212, "hse06": 4.082, "dielectric_dependent_pbe0": 5.037, "dielectric_dependent_pbe0_with_vibrations": 4.742}, "cations": {"Al": {"anions_around": 4.077, "median_bond_angstrom": 1.787}, "Y": {"anions_around": 6.129, "median_bond_angstrom": 2.299}}, "largest_force_left_ev_angstrom": 0.035, "structure_from_learned_potential": {"lattice_angstrom": [[11.679, 0.0, 0.0], [0.0, 11.679, 0.0], [0.0, 0.0, 11.679]], "sites_fractional": [["O", 0.5742, 0.1974, 0.4603], ["O", 0.1204, 0.7844, 0.6311], ["O", 0.4987, 0.6541, 0.7736], ["Y", 0.2158, 0.3004, 0.4616], ["O", 0.3106, 0.5495, 0.9185], ["O", 0.0476, 0.464, 0.0056], ["Y", 0.9002, 0.0648, 0.4633], ["Y", 0.1245, 0.6619, 0.9113], ["Y", 0.2554, 0.6205, 0.6029], ["O", 0.789, 0.1981, 0.37], ["Y", 0.0935, 0.7969, 0.1754], ["O", 0.62, 0.4158, 0.926], ["N", 0.9845, 0.5136, 0.2449], ["Y", 0.725, 0.2984, 0.5319], ["Y", 0.4166, 0.9971, 0.2693], ["O", 0.8842, 0.7242, 0.8175], ["Al", 0.6622, 0.1054, 0.3715], ["Y", 0.3206, 0.2307, 0.0207], ["O", 0.7304, 0.6737, 0.0372], ["O", 0.495, 0.8016, 0.309], ["Al", 0.0632, 0.3282, 0.9371], ["Al", 0.3904, 0.6951, 0.8684], ["Y", 0.5839, 0.7687, 0.1325], ["O", 0.84, 0.6588, 0.4905], ["O", 0.3231, 0.77, 0.4757], ["O", 0.474, 0.9284, 0.0957], ["Y", 0.2346, 0.1593, 0.7264], ["O", 0.6648, 0.1799, 0.8737], ["O", 0.5295, 0.3481, 0.2884], ["N", 0.9641, 0.2701, 0.8316], ["Al", 0.7696, 0.5433, 0.5591], ["O", 0.0883, 0.2847, 0.3117], ["O", 0.8234, 0.5105, 0.8966], ["O", 0.8809, 0.9823, 0.8835], ["Y", 0.6015, 0.0619, 0.0626], ["O", 0.9777, 0.7136, 0.0557], ["Al", 0.3006, 0.426, 0.8328], ["N", 0.8455, 0.1678, 0.6301], ["O", 0.0567, 0.0531, 0.7402], ["Al", 0.9827, 0.1802, 0.7031], ["O", 0.8872, 0.4231, 0.4751], ["O", 0.3731, 0.8476, 0.8802], ["O", 0.2654, 0.8708, 0.2551], ["Y", 0.4567, 0.3778, 0.6309], ["Y", 0.0283, 0.421, 0.6414], ["Al", 0.5494, 0.6533, 0.6343], ["Al", 0.2815, 0.7381, 0.3324], ["O", 0.2664, 0.6945, 0.7722], ["O", 0.1229, 0.7347, 0.3569], ["O", 0.6317, 0.3307, 0.6928], ["Y", 0.641, 0.5981, 0.8873], ["O", 0.2027, 0.3199, 0.8757], ["Y", 0.4948, 0.5189, 0.3691], ["Y", 0.8934, 0.3506, 0.3024], ["O", 0.2455, 0.0641, 0.8942], ["O", 0.5865, 0.0862, 0.2457], ["O", 0.228, 0.724, 0.067], ["Y", 0.8806, 0.5439, 0.0815], ["N", 0.3255, 0.1576, 0.3725], ["O", 0.6905, 0.6182, 0.6717], ["O", 0.1311, 0.4991, 0.5069], ["O", 0.4187, 0.3253, 0.8246], ["Y", 0.1288, 0.4085, 0.1697], ["Al", 0.3586, 0.0802, 0.5154], ["O", 0.7084, 0.9063, 0.0748], ["O", 0.7659, 0.8955, 0.6915], ["O", 0.4463, 0.5692, 0.5625], ["O", 0.097, 0.2469, 0.6131], ["Y", 0.9995, 0.5964, 0.409], ["O", 0.0446, 0.556, 0.7689], ["Al", 0.4548, 0.2561, 0.3778], ["Y", 0.8424, 0.8203, 0.9811], ["O", 0.0588, 0.0293, 0.3705], ["O", 0.5416, 0.5594, 0.1855], ["Y", 0.0517, 0.05, 0.9363], ["O", 0.487, 0.6782, 0.9931], ["N", 0.2544, 0.0056, 0.6038], ["O", 0.5674, 0.7731, 0.5454], ["Y", 0.2405, 0.8837, 0.7531], ["Y", 0.1452, 0.1127, 0.2317], ["O", 0.85, 0.4754, 0.6793], ["O", 0.3864, 0.3779, 0.4486], ["Y", 0.7565, 0.0585, 0.7639], ["O", 0.0985, 0.8554, 0.8768], ["Y", 0.9643, 0.8669, 0.7209], ["O", 0.2794, 0.4469, 0.6862], ["O", 0.7323, 0.9836, 0.4271], ["O", 0.3622, 0.2124, 0.6008], ["O", 0.7867, 0.3905, 0.1527], ["O", 0.3043, 0.397, 0.1166], ["Y", 0.7786, 0.3436, 0.8179], ["Al", 0.4651, 0.8295, 0.455], ["Y", 0.1391, 0.8959, 0.4841], ["Al", 0.5487, 0.2831, 0.8944], ["O", 0.0944, 0.235, 0.0623], ["Al", 0.8959, 0.5799, 0.7857], ["O", 0.3025, 0.0853, 0.1351], ["Y", 0.297, 0.9186, 0.0308], ["O", 0.6556, 0.4732, 0.4838], ["O", 0.9424, 0.8989, 0.5337], ["O", 0.4569, 0.9784, 0.4595], ["Y", 0.3653, 0.5757, 0.1054], ["Y", 0.7528, 0.8246, 0.5274], ["O", 0.3252, 0.6024, 0.2908], ["Y", 0.6025, 0.3831, 0.1274], ["N", 0.5075, 0.2316, 0.0357], ["O", 0.0874, 0.9695, 0.104]]}, "structure_after_r2scan": {"lattice_angstrom": [[11.56, 0.011, -0.274], [0.011, 11.504, -0.214], [-0.274, -0.214, 11.915]], "sites_fractional": [["O", 0.5786, 0.2047, 0.4575], ["O", 0.1205, 0.7834, 0.6239], ["O", 0.4918, 0.6527, 0.7753], ["Y", 0.2174, 0.2928, 0.4645], ["O", 0.3113, 0.5497, 0.9141], ["O", 0.0514, 0.4573, 0.0241], ["Y", 0.9063, 0.0782, 0.467], ["Y", 0.1171, 0.6695, 0.9048], ["Y", 0.2593, 0.622, 0.6061], ["O", 0.7923, 0.2082, 0.3681], ["Y", 0.0926, 0.7989, 0.1724], ["O", 0.6171, 0.4094, 0.93], ["N", 0.9801, 0.5244, 0.2494], ["Y", 0.7351, 0.3145, 0.5282], ["Y", 0.4175, 0.9861, 0.2745], ["O", 0.8992, 0.721, 0.817], ["Al", 0.6659, 0.1164, 0.3675], ["Y", 0.3151, 0.2255, 0.0224], ["O", 0.7325, 0.6681, 0.0371], ["O", 0.515, 0.7877, 0.3202], ["Al", 0.0655, 0.3228, 0.9489], ["Al", 0.3878, 0.6937, 0.8705], ["Y", 0.5913, 0.7582, 0.1383], ["O", 0.8379, 0.6689, 0.5078], ["O", 0.3271, 0.7538, 0.4701], ["O", 0.4719, 0.9105, 0.1075], ["Y", 0.2431, 0.1648, 0.7283], ["O", 0.6536, 0.1818, 0.8498], ["O", 0.5244, 0.3479, 0.288], ["N", 0.9589, 0.2518, 0.8491], ["Al", 0.76, 0.5625, 0.5733], ["O", 0.1016, 0.2971, 0.3036], ["O", 0.8224, 0.507, 0.8905], ["O", 0.8786, 0.9775, 0.8829], ["Y", 0.591, 0.0489, 0.0709], ["O", 0.978, 0.7121, 0.0498], ["Al", 0.2949, 0.4226, 0.8302], ["N", 0.8435, 0.1789, 0.6336], ["O", 0.0547, 0.0488, 0.7375], ["Al", 0.984, 0.1827, 0.7105], ["O", 0.9074, 0.4176, 0.4678], ["O", 0.3783, 0.8498, 0.8829], ["O", 0.2672, 0.8594, 0.2612], ["Y", 0.4557, 0.3788, 0.6323], ["Y", 0.0317, 0.4251, 0.6281], ["Al", 0.5476, 0.6576, 0.6436], ["Al", 0.2631, 0.7271, 0.3352], ["O", 0.2597, 0.697, 0.7751], ["O", 0.1095, 0.7437, 0.3569], ["O", 0.6356, 0.351, 0.6786], ["Y", 0.6368, 0.5894, 0.8889], ["O", 0.1985, 0.3186, 0.876], ["Y", 0.4962, 0.5197, 0.3713], ["Y", 0.9031, 0.3507, 0.2952], ["O", 0.2503, 0.0656, 0.8921], ["O", 0.5812, 0.087, 0.2473], ["O", 0.2267, 0.7282, 0.0595], ["Y", 0.8824, 0.5381, 0.0806], ["N", 0.3257, 0.1508, 0.3735], ["O", 0.6879, 0.6205, 0.6906], ["O", 0.1331, 0.51, 0.5052], ["O", 0.414, 0.3178, 0.8183], ["Y", 0.1476, 0.4415, 0.1938], ["Al", 0.3597, 0.0766, 0.5154], ["O", 0.7109, 0.9027, 0.0762], ["O", 0.7705, 0.8969, 0.6804], ["O", 0.4479, 0.5669, 0.5658], ["O", 0.0949, 0.245, 0.6201], ["Y", 0.9915, 0.6045, 0.4157], ["O", 0.043, 0.5409, 0.7763], ["Al", 0.4538, 0.2551, 0.3756], ["Y", 0.8416, 0.819, 0.9765], ["O", 0.0629, 0.0464, 0.3734], ["O", 0.5358, 0.5614, 0.1908], ["Y", 0.0503, 0.0553, 0.9332], ["O", 0.4893, 0.6738, 0.9936], ["N", 0.2599, 0.0048, 0.6053], ["O", 0.5681, 0.7743, 0.5569], ["Y", 0.242, 0.8891, 0.7548], ["Y", 0.1497, 0.1156, 0.2282], ["O", 0.849, 0.4748, 0.6683], ["O", 0.3844, 0.3782, 0.4463], ["Y", 0.7609, 0.0602, 0.7614], ["O", 0.1034, 0.8608, 0.8738], ["Y", 0.9645, 0.8633, 0.7139], ["O", 0.2725, 0.4432, 0.6852], ["O", 0.7379, 0.9944, 0.4191], ["O", 0.3612, 0.213, 0.5976], ["O", 0.7842, 0.3879, 0.151], ["O", 0.3087, 0.3987, 0.1089], ["Y", 0.7746, 0.3366, 0.8119], ["Al", 0.4666, 0.8198, 0.4562], ["Y", 0.1338, 0.9019, 0.4849], ["Al", 0.5424, 0.2758, 0.8975], ["O", 0.1058, 0.2194, 0.058], ["Al", 0.8942, 0.573, 0.785], ["O", 0.3087, 0.0799, 0.1382], ["Y", 0.2933, 0.9161, 0.0272], ["O", 0.6612, 0.4907, 0.4773], ["O", 0.9428, 0.9076, 0.5277], ["O", 0.4565, 0.971, 0.4624], ["Y", 0.3634, 0.5787, 0.0976], ["Y", 0.7474, 0.8388, 0.5143], ["O", 0.2869, 0.5903, 0.2715], ["Y", 0.5971, 0.3799, 0.1301], ["N", 0.5083, 0.2224, 0.0323], ["O", 0.0876, 0.9681, 0.1017]]}, "run_times": ["r²SCAN and HSE06 on the channel's crystal in our DFT code (8 atoms): 8 s on 16 vCPUs (Intel Xeon).", "melt, quench and vibrations of the glass with PET-MAD, 6 runs (107 atoms): 1,390 to 1,645 s each on 4 vCPUs (AMD EPYC).", "r²SCAN relaxation of the glass in our DFT code, 6 runs (107 atoms): 167 to 929 s each on 16 vCPUs (Intel Xeon).", "levels of the glass in our DFT code, once with HSE06 and twice with dielectric-dependent PBE0, 6 runs (107 atoms): 273 to 462 s each on 16 vCPUs (Intel Xeon).", "melt and quench of the insulator on the channel with PET-MAD, 10 runs (279 atoms): 945 to 4,989 s each on 16 vCPUs (AMD EPYC).", "r²SCAN relaxation of the stack in our DFT code, 10 runs (375 atoms): 290 to 683 s each on 16 vCPUs (Intel Xeon)."]}